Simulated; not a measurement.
{"formula": "Na2AcInS4", "space_group": "Imma", "property": "electric field gradients and quadrupole couplings", "method": {"name": "r²SCAN", "program": "dft", "known_error": "In our tests on 74 crystals, 83 quadrupole couplings of various elements lay typically 10% from the measured ones, and within 25% four times in five, though small ones can be far off."}, "notes": ["The gradients are for atoms at rest. Vzz is the tensor's principal value of largest size. A coupling is the size of eQVzz/h, for the isotope's tabulated quadrupole moment Q (Stone, IAEA, INDC(NDS)-0833, 2021). A site's number counts its element's sites in the structure's order.", "Spin–orbit coupling is left out, which can move the gradients at and beside In. In our tests it moved some heavy elements' by next to nothing, and Bi's in Bi₂Se₃ by over half.", "We haven't compared a gradient at Ac with measurement, so the known error doesn't cover it.", "The remaining notes are on the crystal's structure and ground state.", "The gap in r²SCAN is typically 20 to 30% too narrow, by our tests."], "structure": {"cell": {"a": 7.901, "b": 8.522, "c": 11.531}, "sites": [["Na", "4a", 0, 0, 0], ["Na", "4c", 0.25, 0.25, 0.25], ["In", "4d", 0.25, 0.25, 0.75], ["Ac", "4b", 0, 0, 0.5], ["S", "8h", 0, 0.0356, 0.7561], ["S", "8i", 0.2443, 0.25, 0.9917]], "relaxed_in": "r²SCAN", "starting_structure": "a calculated one from the Alexandria database"}, "values": {"sites": {"Na1": {"Vzz_1e21_V_per_m2": -0.39, "asymmetry": 0.43, "isotope": "23Na", "quadrupole_coupling_size_MHz": 0.993, "highest_NQR_line_MHz": 0.512}, "Na2": {"Vzz_1e21_V_per_m2": -0.54, "asymmetry": 0.64, "isotope": "23Na", "quadrupole_coupling_size_MHz": 1.35, "highest_NQR_line_MHz": 0.718}, "In": {"Vzz_1e21_V_per_m2": 3.97, "asymmetry": 0.54, "Vzz_axis": "towards a neighbouring S", "isotope": "115In", "quadrupole_coupling_size_MHz": 74.2, "highest_NQR_line_MHz": 12.1}, "Ac": {"Vzz_1e21_V_per_m2": -16.4, "asymmetry": 0.6}, "S1": {"Vzz_1e21_V_per_m2": -9.21, "asymmetry": 0.41, "isotope": "33S", "quadrupole_coupling_size_MHz": 15.4, "highest_NQR_line_MHz": 7.94}, "S2": {"Vzz_1e21_V_per_m2": 7.88, "asymmetry": 0.11, "isotope": "33S", "quadrupole_coupling_size_MHz": 13.2, "highest_NQR_line_MHz": 6.62}}}, "ground_state": {"method": "r²SCAN", "program": "dft", "energy_above_hull_meV_per_atom": 70, "magnetic_order": "none"}, "notes_on_the_results": {"notes": ["By Löwdin's projections, In's p orbital along the axis of Vzz holds 0.50 electrons, and the two across it 0.51 each on average. These counts move charge from anions to cations, so they compare only between sites with like neighbours, and to about 0.03 electron. In our tests an imbalance of under 0.2 electron followed the gradient poorly."]}, "run_times": {"this_property": ["r²SCAN single point with electric field gradients (16 atoms, 5×5×5 k-mesh): 37 s on 4 vCPUs (Intel Xeon).", "r²SCAN single point (16 atoms, 5×5×5 k-mesh): 63 s on 4 vCPUs (Intel Xeon).", "Together these used 6.7 vCPU-minutes."]}}